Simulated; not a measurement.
{"material": "amorphous Si₀.₉Zn₀.₁O₁.₉ on monolayer MoS₂", "family": "amorphous insulators on monolayer channels", "design": {"channel": "MoS2", "host": "Si", "guest": "Zn", "share": 0.1, "nitrogen": 0}, "what": "one periodic stack of amorphous Si₀.₉Zn₀.₁O₁.₉ and monolayer MoS₂, with two interfaces", "formula": "Mo12Zn4H8O88S24Si40", "method": "A stack is periodic, with one perfect trigonal prismatic sheet of 12 formula units between the two faces of a film of the insulator. The film was melted and quenched alone by the learned potential PET-MAD, with every mass set to 25 u, and four hydrogens on each face, which extra anions balance (two H₂O in an oxide). Restraints kept it within 21 Å, the anions apart, and each hydrogen on an anion near its face. That potential, with D3's dispersion, laid the sheet on the film and set the stack's height. Then r²SCAN+rVV10 relaxed its atoms for up to about eight steps at Γ, and r²SCAN at one other k-point lined up the sheet and the film's middle by the potentials at their atoms. The insulator's edges are medians over 6 cells of the glass alone, which PET-MAD quenched and r²SCAN relaxed. They are from PBE0 with 1/ε∞ of exact exchange, in one snapshot of PET-MAD's zero-point and 300 K vibrations. The sheet is cut from the 2H crystal, as r²SCAN+rVV10 relaxes that. Its edges are the free sheet's in HSE06, each moved as spin–orbit coupling moves r²SCAN's. The code is our DFT code, but for the crystal, the spin–orbit shifts and the glass's ε∞, which are VASP's.", "check_against_measurements": {"summary": "This method failed its check, against 20 barriers for holes by photoemission on MoS₂ and WS₂ of one or more layers. A change of insulator was 1.31 eV off (root mean square), where 0.5 was allowed and predicting no change gives 1.28. The values were 1.0 eV off, and the worst, one each of TiO₂ and ZnO, 2.5 eV. Three changes of channel on silica were 0.95 eV off, against 0.57. Six conduction edges by internal photoemission were from 0.4 eV too low to 1.4 eV too high. These figures are from before hydrogen was tethered to the anions in the melt. The channel's gap, which the barrier for electrons subtracts, is unchecked, as are the density, the permittivity and the bonds.", "properties": {}}, "caveats": ["The barriers rest on the dipoles of the film's faces, which the potential and the assumed amount of hydrogen set, and the standard errors leave that out. The potential feels no long-range field, and nothing keeps a film unpolarised. So a stack's barriers are for the film's middle, between faces whose own can differ by 2 eV. An insulator that is grown on a sheet may meet it quite differently, and its screening of the sheet's gap isn't included.", "A stack has a gap if r²SCAN gives it over 0.3 eV at its one k-point. The others are averaged in, and the mean is unsound if they are the majority.", "By our own rule, a cell is partly crystallised if its cations' strongest Bragg peak is over half a perfect crystal's. Glassy ones have 0.15 to 0.4 of it, and some lie between.", "The hybrid's gaps of these glasses can miss those of real films by about 2 eV either way. Silica's is 9.9 eV against a measured 8.9 (Afanas'ev and Stesmans, 2000).", "The quick quench leaves defects in some films, such as molecules of water, or silicon with under four anions."], "against_photoemission": "This very pair wasn't compared. In the check's SiO₂ on monolayer MoS₂, the insulator's conduction edge over the channel's valence edge is 1.41 eV above one group's measured value. In the check's SiO₂ on multilayer MoS₂, the insulator's conduction edge over the channel's valence edge is 0.97 eV above one group's measured value. This design may miss by another amount.", "this_stack": {"electron_barrier_ev": 3.721, "hole_barrier_ev": 3.09, "r2scan_gap_at_one_k_point_ev": 2.123}, "mean_of_all_stacks": {"electron_barrier_ev": 2.503, "hole_barrier_ev": 4.311, "percent_with_a_gap": 100.0}, "partly_crystallised": false, "strongest_bragg_peak_of_the_cations": 0.25, "closest_pair_across_without_hydrogen": {"atoms": "S–O", "angstrom": 2.82}, "hydrogens_on_no_anion": 0, "oxygens_with_two_or_more_hydrogens": 0, "silicons_with_under_four_anions": 0, "quench_ps": 13.8, "structure_from_learned_potential": {"lattice_angstrom": [[11.0, 0.0, 0.0], [-5.5, 9.526, 0.0], [0.0, 0.0, 28.589]], "sites_fractional": [["Mo", 0.1588, 0.6414, 0.0589], ["S", 0.8269, 0.3092, 0.004], ["S", 0.8252, 0.3086, 0.1129], ["Mo", 0.3249, 0.9732, 0.0585], ["S", 0.9925, 0.6425, 0.0045], ["S", 0.9915, 0.6398, 0.1131], ["Mo", 0.1585, 0.143, 0.0596], ["S", 0.8256, 0.8085, 0.0049], ["S", 0.825, 0.8087, 0.1138], ["Mo", 0.3255, 0.4753, 0.0591], ["S", 0.9925, 0.1419, 0.0049], ["S", 0.9916, 0.1428, 0.1136], ["Mo", 0.4919, 0.8074, 0.0588], ["S", 0.1592, 0.4753, 0.0046], ["S", 0.1588, 0.4754, 0.1134], ["Mo", 0.4922, 0.309, 0.059], ["S", 0.1564, 0.9754, 0.0057], ["S", 0.16, 0.9758, 0.1135], ["Mo", 0.6585, 0.6418, 0.0591], ["S", 0.3247, 0.3083, 0.0048], ["S", 0.3263, 0.3098, 0.1136], ["Mo", 0.8258, 0.975, 0.0591], ["S", 0.4919, 0.6413, 0.0046], ["S", 0.4917, 0.6419, 0.1135], ["Mo", 0.6605, 0.1413, 0.0583], ["S", 0.3253, 0.8072, 0.0043], ["S", 0.3257, 0.8081, 0.1131], ["Mo", 0.8256, 0.4748, 0.0585], ["S", 0.4927, 0.1423, 0.0048], ["S", 0.4929, 0.1396, 0.1117], ["Mo", 0.991, 0.8073, 0.0595], ["S", 0.6588, 0.4757, 0.0044], ["S", 0.6597, 0.475, 0.1131], ["Mo", 0.9924, 0.3088, 0.0589], ["S", 0.6593, 0.9736, 0.0043], ["S", 0.6586, 0.9749, 0.1131], ["O", 0.6492, 0.0938, 0.6542], ["O", 0.1044, 0.6328, 0.7543], ["Si", 0.4244, 0.2129, 0.6959], ["O", 0.2672, 0.5592, 0.2802], ["Si", 0.7576, 0.6064, 0.4205], ["O", 0.4051, 0.0912, 0.6614], ["O", 0.7724, 0.9967, 0.2753], ["O", 0.8409, 0.9304, 0.8066], ["O", 0.6727, 0.6642, 0.6579], ["O", 0.5816, 0.1662, 0.8955], ["Si", 0.5546, 0.3606, 0.2379], ["O", 0.8728, 0.1718, 0.3509], ["O", 0.77, 0.6983, 0.4662], ["O", 0.3716, 0.0649, 0.4222], ["Si", 0.0527, 0.1396, 0.576], ["Si", 0.4986, 0.7404, 0.7438], ["O", 0.1565, 0.7712, 0.6056], ["O", 0.6735, 0.0396, 0.5375], ["Si", 0.7484, 0.9717, 0.5662], ["O", 0.4698, 0.296, 0.2862], ["O", 0.9412, 0.7819, 0.6507], ["Si", 0.59, 0.1258, 0.5458], ["O", 0.2385, 0.8907, 0.787], ["Si", 0.2582, 0.1019, 0.402], ["O", 0.4626, 0.0222, 0.5827], ["O", 0.1184, 0.3828, 0.7097], ["O", 0.4431, 0.3826, 0.5849], ["Si", 0.9805, 0.3275, 0.742], ["O", 0.7759, 0.5879, 0.5864], ["O", 0.5384, 0.4881, 0.2173], ["O", 0.0271, 0.7741, 0.2158], ["O", 0.1069, 0.7873, 0.3041], ["O", 0.1715, 0.2739, 0.603], ["Si", 0.3333, 0.3617, 0.6234], ["O", 0.5965, 0.8287, 0.7003], ["O", 0.7867, 0.8782, 0.5318], ["Si", 0.7857, 0.8515, 0.4763], ["Si", 0.3368, 0.8211, 0.8117], ["Si", 0.0951, 0.7142, 0.2535], ["O", 0.1304, 0.3942, 0.3553], ["O", 0.5136, 0.1157, 0.4968], ["O", 0.3015, 0.9936, 0.9156], ["Si", 0.4874, 0.9676, 0.3378], ["O", 0.5146, 0.777, 0.2423], ["Zn", 0.2178, 0.883, 0.5569], ["Si", 0.8461, 0.4724, 0.3864], ["O", 0.1799, 0.6095, 0.6675], ["Si", 0.363, 0.7239, 0.2679], ["O", 0.8117, 0.4327, 0.3314], ["O", 0.4638, 0.7034, 0.4], ["O", 0.9903, 0.5482, 0.2595], ["O", 0.424, 0.9197, 0.8546], ["Si", 0.1124, 0.7814, 0.7454], ["Si", 0.4258, 0.058, 0.8771], ["O", 0.128, 0.0618, 0.8021], ["Zn", 0.7853, 0.0915, 0.6884], ["O", 0.9573, 0.583, 0.83], ["O", 0.908, 0.1572, 0.7415], ["O", 0.7189, 0.4099, 0.2456], ["O", 0.5903, 0.306, 0.7082], ["Zn", 0.6222, 0.4088, 0.5746], ["O", 0.855, 0.351, 0.7224], ["O", 0.2354, 0.9347, 0.4977], ["O", 0.6463, 0.6162, 0.387], ["Si", 0.7824, 0.1325, 0.3024], ["Si", 0.5239, 0.8514, 0.4274], ["O", 0.8521, 0.2742, 0.2707], ["O", 0.3517, 0.1478, 0.7461], ["Si", 0.2555, 0.4432, 0.3175], ["O", 0.0562, 0.0062, 0.601], ["Si", 0.2734, 0.0724, 0.7926], ["O", 0.199, 0.1544, 0.4435], ["O", 0.5582, 0.9689, 0.3871], ["O", 0.3964, 0.8552, 0.6543], ["O", 0.2087, 0.0619, 0.2873], ["Si", 0.0777, 0.5597, 0.8056], ["O", 0.4085, 0.509, 0.3412], ["Si", 0.3798, 0.9919, 0.4703], ["O", 0.1763, 0.8347, 0.6958], ["Si", 0.0523, 0.1294, 0.4636], ["O", 0.3328, 0.5003, 0.6443], ["O", 0.4415, 0.8336, 0.7709], ["Zn", 0.0143, 0.0601, 0.7509], ["O", 0.9066, 0.643, 0.3936], ["Si", 0.2263, 0.7675, 0.6528], ["O", 0.9319, 0.9692, 0.4539], ["O", 0.0895, 0.0306, 0.6963], ["Si", 0.2498, 0.5216, 0.6863], ["O", 0.7403, 0.7638, 0.2367], ["O", 0.6178, 0.0879, 0.3084], ["O", 0.9332, 0.3994, 0.4036], ["Si", 0.4893, 0.0193, 0.639], ["O", 0.3607, 0.9984, 0.334], ["Si", 0.1956, 0.9433, 0.3246], ["O", 0.6626, 0.872, 0.4532], ["Si", 0.5367, 0.6494, 0.3624], ["O", 0.7587, 0.4953, 0.766], ["O", 0.8413, 0.9442, 0.6666], ["O", 0.2294, 0.6631, 0.8305], ["O", 0.8922, 0.1032, 0.5877], ["Si", 0.6651, 0.828, 0.2696], ["Si", 0.9941, 0.946, 0.6535], ["Si", 0.8596, 0.6254, 0.7982], ["O", 0.0141, 0.2306, 0.4325], ["O", 0.7727, 0.6728, 0.8312], ["O", 0.4107, 0.8096, 0.3165], ["Si", 0.7519, 0.4176, 0.7165], ["O", 0.4822, 0.2349, 0.1993], ["O", 0.6291, 0.7612, 0.3216], ["O", 0.4116, 0.8617, 0.4608], ["O", 0.7125, 0.4376, 0.4217], ["Si", 0.9883, 0.2954, 0.3854], ["O", 0.1362, 0.9628, 0.3741], ["O", 0.2326, 0.3067, 0.289], ["O", 0.5961, 0.7167, 0.7809], ["O", 0.8115, 0.5271, 0.6748], ["O", 0.3627, 0.5972, 0.729], ["Si", 0.7095, 0.7765, 0.8228], ["O", 0.6418, 0.7853, 0.872], ["Si", 0.8431, 0.4167, 0.2772], ["Si", 0.3113, 0.2232, 0.3057], ["O", 0.6803, 0.2797, 0.5644], ["O", 0.0709, 0.1574, 0.5195], ["O", 0.3231, 0.2242, 0.3623], ["O", 0.9654, 0.7614, 0.7646], ["Si", 0.68, 0.8127, 0.6555], ["O", 0.0293, 0.3979, 0.7949], ["O", 0.646, 0.8598, 0.6061], ["O", 0.2548, 0.7552, 0.2379], ["O", 0.356, 0.2966, 0.6727], ["Si", 0.8003, 0.6357, 0.6385], ["O", 0.3851, 0.1287, 0.8348], ["H", 0.8398, 0.7974, 0.2373], ["H", 0.4575, 0.143, 0.2105], ["H", 0.6167, 0.5834, 0.2208], ["H", 0.0884, 0.8461, 0.1943], ["H", 0.9235, 0.9628, 0.8262], ["H", 0.6036, 0.8469, 0.8744], ["H", 0.2637, 0.0502, 0.9269], ["H", 0.5936, 0.1804, 0.9289]]}, "structure_after_r2scan": {"lattice_angstrom": [[11.0, 0.0, 0.0], [-5.5, 9.526, 0.0], [0.0, 0.0, 28.589]], "sites_fractional": [["Mo", 0.1596, 0.6035, 0.0647], ["S", 0.8271, 0.2705, 0.01], ["S", 0.8258, 0.2699, 0.1195], ["Mo", 0.3261, 0.9355, 0.0645], ["S", 0.9926, 0.6036, 0.0102], ["S", 0.9927, 0.6025, 0.1195], ["Mo", 0.1598, 0.1049, 0.0654], ["S", 0.8261, 0.7698, 0.0103], ["S", 0.8254, 0.7694, 0.1197], ["Mo", 0.3264, 0.4372, 0.0648], ["S", 0.9934, 0.1039, 0.0105], ["S", 0.9923, 0.1037, 0.1199], ["Mo", 0.4929, 0.7703, 0.0643], ["S", 0.1595, 0.4367, 0.0102], ["S", 0.16, 0.4374, 0.1196], ["Mo", 0.4928, 0.27, 0.065], ["S", 0.1577, 0.9372, 0.0114], ["S", 0.1602, 0.9371, 0.1194], ["Mo", 0.6593, 0.6034, 0.0648], ["S", 0.3261, 0.2699, 0.0103], ["S", 0.3272, 0.2718, 0.1197], ["Mo", 0.8265, 0.9365, 0.0649], ["S", 0.4929, 0.6033, 0.0099], ["S", 0.4928, 0.6047, 0.1191], ["Mo", 0.6607, 0.1031, 0.0645], ["S", 0.3258, 0.7696, 0.0097], ["S", 0.3266, 0.7698, 0.1192], ["Mo", 0.8261, 0.4365, 0.0647], ["S", 0.4934, 0.1034, 0.0104], ["S", 0.4932, 0.1011, 0.1184], ["Mo", 0.9916, 0.7691, 0.0652], ["S", 0.6592, 0.4365, 0.0102], ["S", 0.6599, 0.4366, 0.1192], ["Mo", 0.993, 0.2704, 0.065], ["S", 0.6606, 0.9366, 0.0098], ["S", 0.6594, 0.9364, 0.1194], ["O", 0.6515, 0.1029, 0.6518], ["O", 0.1088, 0.6398, 0.751], ["Si", 0.4251, 0.2195, 0.6957], ["O", 0.2638, 0.5754, 0.2789], ["Si", 0.7541, 0.618, 0.4177], ["O", 0.4058, 0.0984, 0.6607], ["O", 0.7703, 0.0098, 0.2724], ["O", 0.8408, 0.9355, 0.8014], ["O", 0.6739, 0.67, 0.6558], ["O", 0.5644, 0.1702, 0.8985], ["Si", 0.5524, 0.3674, 0.2379], ["O", 0.8698, 0.1833, 0.3485], ["O", 0.766, 0.7121, 0.4627], ["O", 0.3829, 0.0915, 0.4211], ["Si", 0.0514, 0.1474, 0.5746], ["Si", 0.4993, 0.7458, 0.7412], ["O", 0.1616, 0.7871, 0.6027], ["O", 0.6733, 0.0494, 0.5366], ["Si", 0.7484, 0.9805, 0.5646], ["O", 0.4662, 0.3107, 0.2863], ["O", 0.9427, 0.7869, 0.6487], ["Si", 0.596, 0.1411, 0.545], ["O", 0.2404, 0.8963, 0.7848], ["Si", 0.264, 0.1233, 0.4024], ["O", 0.465, 0.038, 0.5809], ["O", 0.1186, 0.3911, 0.7053], ["O", 0.4428, 0.381, 0.585], ["Si", 0.9822, 0.3346, 0.7384], ["O", 0.7758, 0.6001, 0.5827], ["O", 0.5292, 0.4863, 0.2133], ["O", 0.0151, 0.7852, 0.2187], ["O", 0.105, 0.8044, 0.306], ["O", 0.1711, 0.2769, 0.6032], ["Si", 0.3333, 0.3651, 0.6231], ["O", 0.5969, 0.8347, 0.6977], ["O", 0.788, 0.8901, 0.5294], ["Si", 0.7896, 0.8678, 0.4737], ["Si", 0.3394, 0.8276, 0.8094], ["Si", 0.0894, 0.7298, 0.2556], ["O", 0.1235, 0.4103, 0.3535], ["O", 0.5241, 0.1393, 0.4958], ["O", 0.2874, 0.9713, 0.9138], ["Si", 0.4868, 0.9841, 0.3361], ["O", 0.5082, 0.795, 0.2408], ["Zn", 0.2278, 0.9022, 0.5548], ["Si", 0.8395, 0.4784, 0.3867], ["O", 0.1835, 0.6191, 0.6631], ["Si", 0.3578, 0.7408, 0.2673], ["O", 0.8048, 0.4357, 0.3321], ["O", 0.4714, 0.7236, 0.4001], ["O", 0.9886, 0.5636, 0.2623], ["O", 0.4274, 0.9275, 0.8518], ["Si", 0.1168, 0.7887, 0.7426], ["Si", 0.4152, 0.0546, 0.8777], ["O", 0.1243, 0.064, 0.7987], ["Zn", 0.789, 0.0985, 0.6844], ["O", 0.9596, 0.589, 0.8261], ["O", 0.9113, 0.1646, 0.7375], ["O", 0.7186, 0.4299, 0.2468], ["O", 0.5913, 0.3117, 0.707], ["Zn", 0.6244, 0.4184, 0.5729], ["O", 0.8564, 0.3582, 0.7194], ["O", 0.2459, 0.9596, 0.4964], ["O", 0.6483, 0.6302, 0.3822], ["Si", 0.7805, 0.1454, 0.2998], ["Si", 0.5323, 0.8741, 0.4256], ["O", 0.8502, 0.2882, 0.2685], ["O", 0.3557, 0.1545, 0.7462], ["Si", 0.2513, 0.46, 0.3165], ["O", 0.0523, 0.0098, 0.5973], ["Si", 0.2716, 0.0764, 0.7918], ["O", 0.2064, 0.1743, 0.445], ["O", 0.5623, 0.9884, 0.3847], ["O", 0.4002, 0.8646, 0.6508], ["O", 0.2039, 0.0776, 0.2884], ["Si", 0.0809, 0.566, 0.8023], ["O", 0.4027, 0.5262, 0.3414], ["Si", 0.3905, 0.0166, 0.4689], ["O", 0.1815, 0.8436, 0.6933], ["Si", 0.0554, 0.1439, 0.4624], ["O", 0.3355, 0.5073, 0.6414], ["O", 0.4438, 0.8398, 0.7685], ["Zn", 0.0146, 0.0648, 0.747], ["O", 0.9037, 0.6503, 0.3925], ["Si", 0.2301, 0.778, 0.6496], ["O", 0.9404, 0.9815, 0.4531], ["O", 0.0926, 0.0382, 0.6925], ["Si", 0.2511, 0.53, 0.6828], ["O", 0.7268, 0.7698, 0.2341], ["O", 0.6154, 0.1009, 0.3051], ["O", 0.9246, 0.404, 0.4045], ["Si", 0.4914, 0.03, 0.6372], ["O", 0.3622, 0.0182, 0.3329], ["Si", 0.1956, 0.9611, 0.3256], ["O", 0.6749, 0.9001, 0.4503], ["Si", 0.536, 0.6658, 0.3608], ["O", 0.7622, 0.5064, 0.7616], ["O", 0.8422, 0.949, 0.6642], ["O", 0.2317, 0.669, 0.8278], ["O", 0.8914, 0.1114, 0.5871], ["Si", 0.6594, 0.8414, 0.2671], ["Si", 0.995, 0.9511, 0.6504], ["Si", 0.8634, 0.6339, 0.7947], ["O", 0.0144, 0.2394, 0.4296], ["O", 0.776, 0.6803, 0.8279], ["O", 0.4058, 0.8241, 0.3163], ["Si", 0.7533, 0.4245, 0.7131], ["O", 0.4897, 0.2331, 0.2026], ["O", 0.6236, 0.7767, 0.3193], ["O", 0.4221, 0.8865, 0.4595], ["O", 0.7053, 0.4487, 0.4209], ["Si", 0.9837, 0.3059, 0.3837], ["O", 0.1413, 0.9815, 0.376], ["O", 0.2303, 0.3238, 0.2883], ["O", 0.5962, 0.7193, 0.7776], ["O", 0.809, 0.5283, 0.6697], ["O", 0.3624, 0.6037, 0.7259], ["Si", 0.7112, 0.7824, 0.819], ["O", 0.6456, 0.7932, 0.8683], ["Si", 0.8405, 0.4297, 0.2776], ["Si", 0.3078, 0.2399, 0.3056], ["O", 0.6887, 0.293, 0.5651], ["O", 0.0685, 0.1727, 0.5185], ["O", 0.3203, 0.2438, 0.3623], ["O", 0.9699, 0.7696, 0.7612], ["Si", 0.6806, 0.8182, 0.6533], ["O", 0.033, 0.4044, 0.7912], ["O", 0.6466, 0.8667, 0.6041], ["O", 0.2486, 0.7732, 0.2385], ["O", 0.3564, 0.3043, 0.6732], ["Si", 0.801, 0.6423, 0.6355], ["O", 0.374, 0.128, 0.8363], ["H", 0.8244, 0.7947, 0.2351], ["H", 0.4659, 0.1451, 0.2171], ["H", 0.6016, 0.584, 0.2174], ["H", 0.0752, 0.8637, 0.1989], ["H", 0.924, 0.9708, 0.8211], ["H", 0.6074, 0.8545, 0.8714], ["H", 0.2561, 0.0175, 0.9351], ["H", 0.5823, 0.1666, 0.9313]]}, "definitions": "The barrier for holes is the channel's valence edge less the insulator's, and that for electrons is the insulator's conduction edge less the channel's. By our own rule, the glass's valence edge passes over one filled level for every 20 anions, which in oxides usually puts it 0.2 to 0.7 eV under the highest, and with nitrogen can put it further. Its conduction edge passes over up to as many empty levels that are spread over fewer than ten atoms.", "run_times": ["r²SCAN and HSE06 on the channel in our DFT code, 2 runs (3 to 12 atoms): 8 to 30 s each on 16 vCPUs (AMD EPYC, Intel Xeon).", "melt, quench and vibrations of the glass with PET-MAD, 6 runs (116 atoms): 1,247 to 2,965 s each on 4 vCPUs (AMD EPYC, Intel Xeon).", "r²SCAN relaxation of the glass in our DFT code, 6 runs (116 atoms): 167 to 259 s each on 16 vCPUs (AMD EPYC, Intel Xeon).", "levels of the glass in our DFT code, once with HSE06 and twice with dielectric-dependent PBE0, 6 runs (116 atoms): 216 to 389 s each on 16 vCPUs (AMD EPYC, Intel Xeon).", "melt and quench of the film with PET-MAD, 16 runs (140 atoms): 1,826 to 2,728 s each on 4 vCPUs (AMD EPYC).", "relaxation of the sheet on the film with PET-MAD and D3, 16 runs (176 atoms): 410 to 1,169 s each on 4 vCPUs (AMD EPYC).", "r²SCAN+rVV10 relaxation of the stack in our DFT code, 16 runs (176 atoms): 52 to 173 s each on 16 vCPUs (AMD EPYC, Intel Xeon)."]}